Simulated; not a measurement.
{"formula": "Sr2Mg4Ag3Zn", "space_group": "P-4m2", "property": "Bader charges", "method": {"name": "r²SCAN, with Bader's analysis of the density", "program": "our DFT code", "known_error": "In our tests on over 100 crystals, our DFT code's and VASP's mean charges of an element differed by 0.01 e in the median, and by about 0.3 e at most, in perchlorates, where our DFT code's match a calculation with all the electrons."}, "notes": ["Sites are numbered by element in the order of the structure's list, and are given only where an element's atoms differ by 0.05 e or more.", "A Bader charge is not an oxidation state: in a salt it's usually smaller, and in an alloy it also counts how the atoms share the space.", "Our own script averages the atoms' charges, and gives any maximum of the density on a bond between two like atoms of a non-metal or metalloid to those atoms.", "Electrons between the atoms, as in an electride, count as an atom's unless the density has a maximum there."], "structure": {"cell": {"a": 4.768, "c": 10.976}, "sites": [["Sr", "2g", 0, 0.5, 0.2627], ["Mg", "1a", 0, 0, 0], ["Mg", "1b", 0.5, 0.5, 0], ["Mg", "2g", 0, 0.5, 0.6183], ["Ag", "1c", 0.5, 0.5, 0.5], ["Ag", "2g", 0, 0.5, 0.8659], ["Zn", "1d", 0, 0, 0.5]], "relaxed_in": "r²SCAN", "starting_structure": "a calculated one from the Alexandria database"}, "values": {"mean_charges_e": {"Sr": 1.37, "Mg": 1.28, "Ag": -2.14, "Zn": -1.44}, "charges_of_unlike_sites_e": {"Ag1": -1.64, "Ag2": -2.39}, "mean_basin_volumes_Å3": {"Sr": 22.0, "Mg": 10.0, "Ag": 44.0, "Zn": 33.6}}, "ground_state": {"method": "r²SCAN", "program": "our DFT code", "energy_above_hull_meV_per_atom": 66, "magnetic_order": "none"}, "run_times": {"this_property": ["Our DFT code, r²SCAN single point with Bader charges (10 atoms, 384 k-points): 44 s on 4 vCPUs (AMD EPYC)."]}}